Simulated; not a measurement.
{"formula": "Sr2CaTe3", "space_group": "Immm", "property": "large polarons", "method": {"name": "r²SCAN+rVV10, by Fröhlich's model and Feynman's solution of it, from the band masses, the Born charges and the vibrations at Γ, with the response to a field in r²SCAN", "program": "dft", "known_error": "In our tests on six simple semiconductors and halides, the electrons' coupling lay within 20% of the value that follows from measurements in five (listed by Devreese, arXiv:cond-mat/0004497) and was half of it in CuCl (whose measured phonon we took from memory), and holes, edges of d or f bands and compounds of Pb, Bi or Po weren't tested."}, "notes": ["Spin–orbit coupling is left out. Where an edge is made of the levels of Te, other than s levels, it can change that carrier's mass severalfold, and the other values change with the mass.", "Masses are in electron masses, at the polar phonons' energy from each band edge, and α is the Fröhlich coupling. The model leaves out short-range forces, which can trap a carrier whatever its α.", "Here k is in the reciprocal vectors of the cell that is given.", "The remaining notes are on the crystal's structure and ground state.", "The gap in r²SCAN+rVV10 is typically 20 to 30% too narrow, by our tests.", "With spin–orbit coupling a gap in r²SCAN+rVV10 is usually too narrow, so it needn't be nearer the real one than the gap without."], "caution": "Some of these results are doubtful; see the notes after them.", "structure": {"cell": {"a": 4.634, "b": 6.577, "c": 13.918}, "sites": [["Sr", "4i", 0, 0, 0.3321], ["Ca", "2a", 0, 0, 0], ["Te", "2d", 0.5, 0, 0.5], ["Te", "4j", 0.5, 0, 0.1596]], "relaxed_in": "r²SCAN+rVV10", "starting_structure": "a calculated one from the Alexandria database"}, "values": {"electron_frohlich_coupling": null, "electron_polaron_binding_meV": null, "electron_polaron_mass_m_e": null, "hole_frohlich_coupling": 1.53, "hole_polaron_binding_meV": 35, "hole_polaron_mass_m_e": 0.75, "mean_longitudinal_polar_phonon_meV": 23}, "ground_state": {"method": "r²SCAN+rVV10", "program": "dft", "energy_above_hull_meV_per_atom": 10, "magnetic_order": "none"}, "notes_on_the_results": {"notes": ["ε∞ is 5.55 and ε₀ is 10.8, and 1/ε∞ − 1/ε₀, as a mean over directions, is 0.0876. The longitudinal polar modes that screen most lie between 20 and 24 meV.", "Electrons, at the zone-boundary point k = (0, 0, 1): the conductivity mass is 0.35, and α uses ⟨√m⟩² = 0.39. Summed over the polar modes, α is 1.36, and with a mean phonon of 23 meV the length √(ħ/2mω) is 20.7 Å. The polaron is bound by 31.2 meV, and its mass is 0.47. With the band's anisotropy, the coupling is taken to add to the polaron's mass as α = 1.54 would in a round band. By direction and band, the masses run from about 0.26 to 1.3 or more, so one mass stands for them only roughly. None of these numbers for the electrons counts as a value, since in r²SCAN+rVV10 another valley at the zone-boundary point k = (0.5, 0, 0.5), or a flat stretch of the band, lies within 0.05 eV of their edge, and the model leaves that out.", "Holes, at Γ: the conductivity mass is 0.57, and α uses ⟨√m⟩² = 0.51, over 3 bands. Summed over the polar modes, α is 1.53, and with a mean phonon of 23 meV the length √(ħ/2mω) is 18.2 Å. The polaron is bound by 35.4 meV, and its mass is 0.75. The bands' mixing, which is left out, would make the polaron heavier. By direction and band, the masses run from about 0.18 to 0.86 or more, so one mass stands for them only roughly."]}, "run_times": {"this_property": ["r²SCAN+rVV10 finite-difference Γ-point phonons with their ground state (6 atoms, 64 k-points): 36 s on 16 vCPUs (Intel Xeon).", "r²SCAN DFPT permittivity and Born charges with their ground state (6 atoms, 64 k-points, further k-points of its own for the field's response): 49 s on 4 vCPUs (AMD EPYC).", "r²SCAN+rVV10 single point with band energies, 4 runs (6 atoms, 48 k-points): from 11 s (bands at 15 k-points) to 18 s (bands at 56 k-points) on 4 vCPUs (Intel Xeon), summing to 58 s.", "Together these used 17 vCPU-minutes."]}}